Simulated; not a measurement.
{"formula": "NBrCl", "space_group": "P-1", "property": "orbital make-up of the electronic states", "method": {"name": "r²SCAN+rVV10, with Löwdin's projections of the states", "program": "our DFT code", "known_error": "In our tests on 61 crystals, our DFT code and VASP agreed within 0.05 eV on a centre and 1 point on a share nine times in ten, but another choice of orbitals often changes a share by 10 to 60% of itself, and typically moves a centre by 0.1 eV, or by 0.3 for an early metal's d and 0.7 for a metal's p."}, "notes": ["Our DFT code projects the states on free atoms' orbitals, made orthogonal by Löwdin's method, and our own script averages over energy, so counts and shares are approximate.", "A shell's centre is the mean energy of the middle 80% of its filled states, over all its element's atoms, and its marks are the means around their 10% and 90% points. Its count includes its share of the bonds, so a formally empty shell has one too.", "What a shell has below the lowest energy that is counted, as in the 2s bands of N, O and F, is left out, so its count can be short.", "Energies are from the valence-band top, and states are counted down to −12 eV. A shell may have gaps between its marks, so its centre is a mean and needn't be a level. Weight in a distant band can pull a mark far out, and the centre too.", "The shares of the highest filled and the lowest empty state are means over any states that are degenerate with them. Those within 0.3 eV can differ, since a flatter band nearby can outweigh that state.", "The rest of the states lies in shells that aren't named, such as most elements' outer s, or in no orbital, as between the atoms.", "These states are calculated without spin–orbit coupling, which would split Br 4p.", "The remaining notes are on the crystal's structure and ground state.", "The gap of a halide in r²SCAN+rVV10 is typically 25 to 35% too narrow, by our tests."], "structure": {"cell": {"a": 3.898, "b": 6.469, "c": 6.811, "alpha": 67.94, "beta": 82.74, "gamma": 89.21}, "sites": [["N", "2i", 0.1086, 0.5134, 0.4367], ["Br", "1a", 0, 0, 0], ["Br", "1f", 0.5, 0, 0.5], ["Cl", "2i", 0.2566, 0.7469, 0.8471]], "relaxed_in": "r²SCAN+rVV10", "starting_structure": "a calculated one from the Alexandria database"}, "values": {"filled_shells": {"N 2p": {"electrons_per_atom": 3.0, "centre_eV": -5.06, "lower_mark_eV": -6.9, "upper_mark_eV": -3.8}, "Br 4p": {"electrons_per_atom": 4.8, "centre_eV": -1.92, "lower_mark_eV": -5.3, "upper_mark_eV": -0.5}, "Cl 3p": {"electrons_per_atom": 5.0, "centre_eV": -2.86, "lower_mark_eV": -5.5, "upper_mark_eV": -0.8}}, "shares_within_0.3_eV_of_the_valence_band_top_percent": {"Br 4p": 68, "Cl 3p": 32}, "shares_within_0.3_eV_of_the_conduction_band_bottom_percent": {"Br 4p": 54, "Cl 3p": 39, "the rest": 7}, "shares_of_the_highest_filled_state_percent": {"Br 4p": 70, "Cl 3p": 29}, "shares_of_the_lowest_empty_state_percent": {"Br 4p": 57, "Cl 3p": 35, "N 2p": 1, "the rest": 8}}, "ground_state": {"method": "r²SCAN+rVV10", "program": "our DFT code", "energy_above_hull_meV_per_atom": 14, "magnetic_order": "none"}, "notes_on_the_results": {"notes": ["The remaining notes are on the crystal's structure and ground state.", "The crystal's relaxation began in space group P1 with 6 atoms in the primitive cell, and ended within 0.03 Å of the higher symmetry of space group P-1."]}, "run_times": {"this_property": ["Our DFT code, r²SCAN+rVV10 single point with density of states (6 atoms, 140 k-points, 1,260-point k-mesh for the density of states): 46 s on 16 vCPUs (Intel Xeon)."]}}